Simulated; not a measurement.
{"formula": "Tl2SiS3", "space_group": "P-1", "property": "self-trapping of a carrier as a small polaron", "of": {"carrier": "electron"}, "method": {"name": "r²SCAN+rVV10 supercell at one k-point, searched from several distortions in PBEsol, with the carrier's self-interaction avoided by taking its energy from an orbital of the distorted, neutral cell and its forces from a run with a twentieth of it", "program": "VASP 6.6.1, with our DFT code for the permittivities", "known_error": "In 34 cases in oxides and halides, of which only three were free holes, it agreed with measurement on whether a carrier traps itself."}, "notes": ["A starting distortion around a single atom was calculated for Tl, and for no other element.", "Only a few of the crystal's bonds and sites were distorted, so a trap elsewhere isn't ruled out.", "The values leave out spin–orbit coupling.", "The remaining notes are on the crystal's structure and ground state.", "The gap in r²SCAN+rVV10 is typically 20 to 30% too narrow, by our tests.", "With spin–orbit coupling a gap in r²SCAN+rVV10 is usually too narrow, so it needn't be nearer the real one than the gap without."], "caution": "The crystal's structure or ground state is in some doubt; see the notes after the results.", "values": {"trapping_energy_eV": 0.0}, "structure": {"cell": {"a": 6.549, "b": 6.681, "c": 8.328, "alpha": 68.2, "beta": 90.86, "gamma": 68.52}, "sites": [["Tl", "2i", 0.0592, 0.1115, 0.1713], ["Tl", "2i", 0.3112, 0.2574, 0.6098], ["Si", "2i", 0.4538, 0.4318, 0.1789], ["S", "2i", 0.1277, 0.5076, 0.2269], ["S", "2i", 0.2996, 0.7474, 0.5977], ["S", "2i", 0.479, 0.7511, 0.9962]], "relaxed_in": "r²SCAN+rVV10", "starting_structure": "a calculated one from the Materials Project"}, "ground_state": {"method": "r²SCAN+rVV10", "program": "our DFT code", "energy_above_hull_meV_per_atom": 0, "magnetic_order": "none"}, "notes_on_the_results": {"notes": ["The supercell has 48 atoms, and its images lie 10.7 Å apart. In that cell, at one mean-value k-point, away from Γ, VASP relaxed four starting distortions with PBEsol, in which none bound the electron, and then the likeliest of them with r²SCAN+rVV10. In r²SCAN+rVV10, at that k-point, the undistorted cell's lowest empty orbital is 56% on Tl, 27% on S and 18% on Si, counting only what lies within spheres about the atoms, which would miss much of it if it is s-like.", "No self-trapped electron was found. From the likeliest starting structure it spread too far to count as localised in both functionals, even when the forces that it exerts on the atoms were artificially increased. So the trapping energy is given as 0. A large polaron, wider than the cell, isn't ruled out.", "The remaining notes are on the crystal's structure and ground state.", "Learned potentials relaxed some other structures of this formula and put them higher, and DFT didn't calculate them, so one may still be lower."]}, "run_times": {"this_property": ["Our DFT code, r²SCAN single point (12 atoms, 36 k-points): 9 s on 4 vCPUs (AMD EPYC).", "Our DFT code, r²SCAN single point (12 atoms, 120 k-points): 8 s on 16 vCPUs (AMD EPYC).", "Our DFT code, r²SCAN single point with band energies, 2 runs (12 atoms, 36 k-points): 6 s (bands at 53 k-points) and 10 s (bands at 102 k-points) on 16 vCPUs (AMD EPYC).", "Our DFT code, r²SCAN single point with band energies, 2 runs (12 atoms, 36 k-points): 12 s (bands at 15 k-points) and 16 s (bands at 30 k-points) on 4 vCPUs (AMD EPYC).", "Our DFT code, r²SCAN DFPT Γ-point phonons, permittivity and Born charges with their ground state (12 atoms, 48 k-points, further k-points of its own for the field's response): 44 s on 16 vCPUs (AMD EPYC).", "Our DFT code, r²SCAN DFPT Γ-point phonons with their ground state (12 atoms, 210 k-points): 83 s on 16 vCPUs (AMD EPYC)."]}}